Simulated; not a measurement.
{"formula": "CaYCuAs2", "space_group": "P6_3mc", "property": "band gap", "method": {"name": "HSE06, without phonons or spin–orbit coupling, but for the values that name the coupling", "program": "dft", "known_error": "In our tests on 80 compounds of Cu or Ag, HSE06 missed the measured gap by 0.35 eV on average, and was usually too narrow."}, "notes": ["The change that spin–orbit coupling makes to the gap is from HSE06 made self-consistent with it."], "caution": "The crystal's structure or ground state is in some doubt; see the notes after the results.", "values": {"band_gap_eV": 0.28, "gap_type": "indirect", "valence_top_at": "Γ", "conduction_bottom_at": "M", "least_direct_gap_eV": 1.44, "least_direct_gap_at": "Γ", "band_gap_with_spin_orbit_eV": 0.19, "least_direct_gap_with_spin_orbit_eV": 1.36}, "structure": {"cell": {"a": 4.164, "c": 14.595}, "sites": [["Ca", "2b", "1/3", "2/3", 0], ["Y", "2b", "1/3", "2/3", 0.2782], ["Cu", "2a", 0, 0, 0.1464], ["As", "2a", 0, 0, 0.3829], ["As", "2b", "1/3", "2/3", 0.6425]], "relaxed_in": "r²SCAN", "starting_structure": "a calculated one, made by putting other elements into a structure from the Materials Project or the Crystallography Open Database and relaxing it with the learned potential PET-OMat"}, "ground_state": {"method": "r²SCAN", "program": "dft", "energy_above_hull_meV_per_atom": 25, "band_gap_eV": 0.0, "magnetic_order": "none"}, "notes_on_the_results": {"notes": ["The remaining notes are on the crystal's structure and ground state.", "The ground state's bands, in r²SCAN, touch or overlap only slightly, and that functional can close a real gap."]}, "run_times": {"this_property": ["HSE06 single point with band energies (10 atoms, 98 k-points, bands at 3 k-points): 55 s on 16 vCPUs (Intel Xeon).", "r²SCAN+SOC single point with band energies (10 atoms, 192 k-points, with a search for the band edges over many further k-points): 15 s on 16 vCPUs (AMD EPYC).", "HSE06 single point (10 atoms, 72 k-points): 26 s on 16 vCPUs (AMD EPYC).", "HSE06+SOC single point (10 atoms, 72 k-points): 3.1 min on 16 vCPUs (AMD EPYC).", "Together these used 75 vCPU-minutes."]}}